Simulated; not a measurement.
{"formula": "Y4Mg5Ag", "space_group": "C2/m", "property": "relaxed structure and formation energy", "method": {"name": "r²SCAN", "program": "dft", "known_error": "On alloys and other crystals with few anions or none in our tests, it missed measured formation enthalpies by 0.05 eV per atom and volumes by 1.5% on average. Its competing phases and elements may have used any of our builds. Put on one zero, their energies agreed within 0.13 meV per atom in nine of ten, but about one magnetic run in fifty ended in another state."}, "notes": ["A learned potential took the relaxation's first steps, and DFT finished it. No distortion of lower symmetry was looked for, except any that an order of spins or orbitals brings, so the crystal may be unstable against one.", "The hull is built from a list of measured and predicted phases of these elements, in the same method. Most of those were relaxed by a learned potential and then loosely by DFT, which in a few left the potential's cell as it was.", "In our tests the cohesive energies of 22 transition metals missed by 0.4 eV per atom on average, and a compound carries its elements' errors in proportion.", "The states at the Fermi level are averaged over about 0.1 eV.", "A label such as Y1 counts that element's sites, in the structure's order.", "The formation energy is relative to hcp Y (ferromagnetic in r²SCAN, unlike the real metal; the moments lower that metal by about 40 meV per Y atom), hcp Mg and fcc Ag.", "Our list of phases has no other structure of this formula, so none was compared."], "structure": {"cell": {"a": 15.661, "b": 5.206, "c": 6.592, "beta": 106.15}, "sites": [["Y", "4i", 0.1887, 0, 0.7935], ["Y", "4i", 0.405, 0, 0.6013], ["Mg", "2a", 0, 0, 0], ["Mg", "4i", 0.1976, 0, 0.2904], ["Mg", "4i", 0.3991, 0, 0.0753], ["Ag", "2c", 0, 0, 0.5]], "relaxed_in": "r²SCAN", "before_relaxation": {"source": "a calculated one from the Alexandria database", "space_group": "C2/m", "cell": {"a": 15.606, "b": 5.234, "c": 6.582, "beta": 105.87}, "sites": [["Y", "4i", 0.1908, 0, 0.7951], ["Y", "4i", 0.4032, 0, 0.5998], ["Mg", "2a", 0, 0, 0], ["Mg", "4i", 0.1976, 0, 0.2908], ["Mg", "4i", 0.3995, 0, 0.078], ["Ag", "2c", 0, 0, 0.5]]}}, "values": {"formation_energy_eV_per_atom": -0.114, "energy_above_hull_meV_per_atom": 48, "cohesive_energy_eV_per_atom": 2.9, "band_gap_eV": 0.0, "states_at_fermi_level_per_eV_per_atom": 0.72, "unenhanced_sommerfeld_coefficient_mJ_per_K2_per_mol_of_atoms": 1.7, "density_g_per_cm3": 3.76, "volume_Å3_per_atom": 25.81, "magnetic_order": "none", "dimensions_of_bonding": 3, "is_polar": false, "nearest_neighbours_Å": {"Y–Ag": 3.05, "Mg–Mg": 3.15, "Y–Mg": 3.15}, "neighbours": {"Y1": "1 Ag at 3.05 Å, 8 Mg at 3.17 to 3.58 Å and 2 Y at 3.68 Å", "Y2": "8 Mg at 3.15 to 3.70 Å, 2 Ag at 3.16 Å and 3 Y (1 at 3.58 and 2 at 3.68 Å)", "Mg1": "6 Mg (2 at 3.15 and 4 at 3.16 Å), 2 Ag at 3.30 Å and 6 Y (2 at 3.58 and 4 at 3.70 Å)", "Mg2": "3 Mg (1 at 3.15 and 2 at 3.58 Å), 7 Y at 3.24 to 3.36 Å and 1 Ag at 3.72 Å", "Mg3": "6 Y at 3.15 to 3.44 Å and 5 Mg (2 at 3.16, 1 at 3.57 and 2 at 3.58 Å)", "Ag": "6 Y (2 at 3.05 and 4 at 3.16 Å) and 8 Mg (2 at 3.30, 2 at 3.72 and 4 at 3.83 Å)"}, "lowest_mixture_of_other_formulas": [{"formula": "YMg", "space_group": "Pm-3m", "share_of_atoms": 0.4, "formation_energy_eV_per_atom": -0.112, "structure_is_from": "the Materials Project"}, {"formula": "YMg2", "space_group": "P6_3/mmc", "share_of_atoms": 0.3, "formation_energy_eV_per_atom": -0.108, "structure_is_from": "the Materials Project"}, {"formula": "YMgAg", "space_group": "P-62m", "share_of_atoms": 0.3, "formation_energy_eV_per_atom": -0.284, "structure_is_from": "the Materials Project"}], "energy_above_that_mixture_meV_per_atom": 48}, "notes_on_the_results": {"notes": ["No lower state came from starting with parallel or opposed spins."]}, "run_times": {"relaxation_and_ground_state": ["The learned potential PET-MAD, first guess at the structure, which DFT may not use (10 atoms): 10 s on 4 vCPUs (Intel Xeon).", "r²SCAN single point, 5 runs (10 atoms): from 12 s (162 k-points, light settings) to 25 s (48 k-points, spin-polarised) on 4 vCPUs (AMD EPYC), summing to 76 s.", "r²SCAN single point, 9 runs: from 8 s (10 atoms, 147 k-points, spin-polarised, light settings) to 31 s (20 atoms, 72 k-points, spin-polarised, light settings) on 16 vCPUs (AMD EPYC), summing to 2.6 min.", "r²SCAN relaxation (10 atoms, 160 k-points, 4 steps): 12 s on 16 vCPUs (AMD EPYC).", "r²SCAN single point with band energies (10 atoms, 200 k-points, bands at 282 k-points): 13 s on 16 vCPUs (AMD EPYC).", "Together these used 53 vCPU-minutes."]}}